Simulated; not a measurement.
{"formula": "Ru5Si3", "space_group": "Pbam", "property": "electric field gradients and quadrupole couplings", "method": {"name": "r²SCAN", "program": "dft", "known_error": "In our tests on 74 crystals, 83 quadrupole couplings of various elements lay typically 10% from the measured ones, and within 25% four times in five, though small ones can be far off."}, "notes": ["The gradients are for atoms at rest. Vzz is the tensor's principal value of largest size. A coupling is the size of eQVzz/h, for the isotope's tabulated quadrupole moment Q (Stone, IAEA, INDC(NDS)-0833, 2021). A site's number counts its element's sites in the structure's order."], "caution": "Some of these results are doubtful; see the notes after them.", "structure": {"cell": {"a": 5.235, "b": 9.783, "c": 4.018}, "sites": [["Ru", "2a", 0, 0, 0], ["Ru", "4g", 0.1579, 0.2731, 0], ["Ru", "4h", 0.1654, 0.6093, 0.5], ["Si", "2c", 0, 0.5, 0], ["Si", "4h", 0.1301, 0.8636, 0.5]], "relaxed_in": "r²SCAN", "starting_structure": "a calculated one from the Materials Project"}, "values": {"sites": {"Ru1": {"Vzz_1e21_V_per_m2": -4.16, "asymmetry": 0.35, "Vzz_axis": "along c", "isotope": "101Ru", "quadrupole_coupling_size_MHz": 46.3, "highest_NQR_line_MHz": 13.6}, "Ru2": {"Vzz_1e21_V_per_m2": -3.72, "asymmetry": 0.52, "Vzz_axis": "along c", "isotope": "101Ru", "quadrupole_coupling_size_MHz": 41.3, "highest_NQR_line_MHz": 11.8}, "Ru3": {"Vzz_1e21_V_per_m2": 2.32, "asymmetry": 0.76, "Vzz_axis": "towards a neighbouring Si", "isotope": "101Ru", "quadrupole_coupling_size_MHz": 25.8, "highest_NQR_line_MHz": 7.1}, "Si1": {"Vzz_1e21_V_per_m2": 2.83, "asymmetry": 0.59}, "Si2": {"Vzz_1e21_V_per_m2": 2.87, "asymmetry": 0.21}}}, "ground_state": {"method": "r²SCAN", "program": "dft", "energy_above_hull_meV_per_atom": 38, "magnetic_order": "none"}, "notes_on_the_results": {"notes": ["By Löwdin's projections, Ru1's d orbitals hold 7.45 electrons, and dxy + dx²−y² − (dxz + dyz)/2 − dz² is −0.20, with z along the axis of Vzz; Ru2's d orbitals hold 7.38 electrons, and dxy + dx²−y² − (dxz + dyz)/2 − dz² is −0.15, with z along the axis of Vzz; Ru3's d orbitals hold 7.47 electrons, and dxy + dx²−y² − (dxz + dyz)/2 − dz² is −0.04, with z along the axis of Vzz. These counts move charge from anions to cations, so they compare only between sites with like neighbours, and to about 0.03 electron. A positive imbalance makes Vzz more positive, but uneven p orbitals, which aren't counted, often outweigh it.", "At Si1 and Si2, a coarser mesh of k-points may change the gradient by up to a quarter, or by 0.04 × 10²¹ V/m² where it is small.", "The remaining notes are on the crystal's structure and ground state.", "Learned potentials relaxed some other structures of this formula and put them higher, and DFT didn't calculate them, so one may still be lower."]}, "run_times": {"this_property": ["r²SCAN single point with electric field gradients, 2 runs (16 atoms): 14 s (960 k-points) and 15 s (448 k-points) on 16 vCPUs (AMD EPYC).", "r²SCAN single point (16 atoms, 448 k-points): 16 s on 16 vCPUs (AMD EPYC).", "Together these used 12 vCPU-minutes."]}}